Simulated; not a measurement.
{"formula": "MgZn4Bi", "space_group": "F-43m", "property": "plasma frequency and Fermi velocity", "method": {"name": "r²SCAN", "program": "The DFT code and BoltzTraP2 26.3.1", "known_error": "In our tests on 28 metals, its plasma frequencies missed the measured ones by 13% in the median and were mostly too high, most of all in the magnets Fe and FeSn, at 1.7 and 2.6 times the measured."}, "notes": ["BoltzTraP2 interpolated the bands from 1059 irreducible k-points. The sums over the Fermi surface are at 300 K, without spin–orbit coupling. The plasma frequency is Drude's, unscreened. All electrons are taken to have one mean free path λ, which isn't calculated. Correlations that make electrons heavier are left out."], "structure": {"cell": {"a": 7.604}, "sites": [["Mg", "4a", 0, 0, 0], ["Zn", "16e", 0.6264, 0.6264, 0.6264], ["Bi", "4c", 0.25, 0.25, 0.25]], "relaxed_in": "r²SCAN", "starting_structure": "a calculated one from the Alexandria database"}, "values": {"plasma_frequency_eV": 7.46, "rms_fermi_velocity_1e5_m_per_s": 10.8, "resistivity_times_mean_free_path_1e-16_ohm_m2": 10.1}, "ground_state": {"method": "r²SCAN", "program": "dft", "energy_above_hull_meV_per_atom": 172, "magnetic_order": "none"}, "notes_on_the_results": {"notes": ["On their own k-mesh, these sums have 0.33 states per eV and atom at the Fermi level."]}, "run_times": {"this_property": ["r²SCAN single point with band energies, 7 runs (6 atoms, 432 k-points): from 15 s (bands at 35 k-points) to 63 s (bands at 320 k-points) on 4 vCPUs (Intel Xeon), summing to 4.2 min.", "r²SCAN single point with band energies, 2 runs (6 atoms, 432 k-points): 20 s (bands at 413 k-points) and 34 s (bands at 1,059 k-points) on 16 vCPUs (Intel Xeon).", "BoltzTraP2, band interpolation and Boltzmann transport, 5 runs (6 atoms, 5 bands): from 9 s (165 irreducible k-points) to 21 s (1,059 irreducible k-points) on 4 vCPUs (Intel Xeon), summing to 67 s.", "Together these used 36 vCPU-minutes."]}}